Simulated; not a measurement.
{"material": "amorphous Hf₀.₆Si₀.₄O₁.₇₁N₀.₁₉ on 4H-SiC", "family": "amorphous insulators on GaN and silicon carbide", "design": {"channel": "4H-SiC", "host": "Hf", "guest": "Si", "share": 0.4, "nitrogen": 0.1}, "what": "one periodic stack of amorphous Hf₀.₆Si₀.₄O₁.₇₁N₀.₁₉ and 4H-SiC(0001), with two interfaces", "formula": "Hf21C120H24N8O70Si134", "method": "Quenched from the melt with the learned potential PET-MAD, and partly relaxed in r²SCAN with the channel's inner planes held. The barriers use this stack's line-up, HSE06 edges for the channel, and dielectric-dependent PBE0 edges for the vibrating glass. The channel is two mirrored halves, whose backs are capped with hydrogen and face each other across a gap.", "check_against_measurements": {"summary": "Barriers for holes were compared with 18 photoemission values from three groups, mostly of simple oxides on GaN. A change of insulator within one group's values was 0.63 eV off, against 1.03 eV for predicting no change, but among the metal oxides alone it was hardly better than predicting no change. Barriers for electrons failed the same check (1.6 eV off, no better than no change), and oxynitrides, the interface's own dipole and the other properties are unchecked.", "properties": {"barrier for holes": {"bar": "missed, with an error in a change of 0.63 eV, where 0.5 was allowed and predicting no change gives 1.03", "least_change_taken_as_resolved": "0.65 eV"}}, "failed": {"barrier for electrons": "an error in a change of 1.63 eV, against a bar of 0.50 and 1.60 for predicting no change"}}, "known_limit": "Against 12 measured cases on GaN and SiC, ten of this method's conduction edges were within about 0.8 eV, as often high as low. MgO's was about 3 eV too low, and that of an oxide of Al and Ti 1.5 eV too high. So a change in the barrier for electrons between insulators was no better than predicting none.", "caveats": ["By our own rule, a cell is partly crystallised if its cations' strongest Bragg peak is over half a perfect crystal's. Glassy ones have 0.15 to 0.4 of it, and some lie between.", "The hybrid's gaps of these glasses can miss those of real films by about 2 eV either way. Silica's is 9.9 eV against a measured 8.9 (Afanas'ev and Stesmans, 2000), and MgO's barriers on GaN are 2.3 eV for holes and 0.1 for electrons, against a measured 1.2 and 2.8 (Supardan and colleagues, 2019)."], "against_photoemission": "This very pair wasn't compared. In the check's HfO₂ on 4H-SiC, the insulator's conduction edge over the channel's valence edge is 0.23 eV above one group's measured value, and the barrier for holes is 0.57 eV above one group's measured value. Nitrogen moves the valence edge, and this design may miss by another amount.", "quench_ps": 13.8, "partly_crystallised": false, "strongest_bragg_peak_of_the_cations": 0.249, "barriers_ev": {"electrons": 0.739, "holes": 2.475}, "r2scan_gap_at_one_k_point_ev": 2.52, "largest_force_left_ev_angstrom": 0.059, "structure_from_learned_potential": {"lattice_angstrom": [[9.228, 5.328, 0.0], [-9.228, 5.328, 0.0], [0.0, 0.0, 45.689]], "sites_fractional": [["Si", 0.0014, 0.5009, 0.6013], ["Si", 0.1657, 0.8383, 0.6015], ["Si", 0.9991, 0.0013, 0.5987], ["Si", 0.1668, 0.3338, 0.6003], ["Si", 0.3364, 0.6674, 0.5988], ["Si", 0.3302, 0.166, 0.5995], ["Si", 0.4997, 0.4985, 0.5999], ["Si", 0.666, 0.8351, 0.6002], ["Si", 0.5005, 0.0001, 0.5993], ["Si", 0.6687, 0.3341, 0.6], ["Si", 0.8372, 0.6688, 0.5994], ["Si", 0.831, 0.1658, 0.6004], ["C", 0.1669, 0.67, 0.5875], ["C", 0.3336, 0.0002, 0.5866], ["C", 0.1659, 0.1682, 0.5854], ["C", 0.3339, 0.4989, 0.5855], ["C", 0.5011, 0.8344, 0.5853], ["C", 0.4999, 0.3317, 0.5867], ["C", 0.6674, 0.668, 0.5872], ["C", 0.8326, 0.0006, 0.5861], ["C", 0.6666, 0.1675, 0.5859], ["C", 0.8352, 0.5005, 0.5861], ["C", 0.001, 0.8353, 0.5855], ["C", 0.9987, 0.333, 0.5871], ["Si", 0.1662, 0.6676, 0.5454], ["Si", 0.3332, 0.9996, 0.545], ["Si", 0.1666, 0.1673, 0.5445], ["Si", 0.3334, 0.4995, 0.5446], ["Si", 0.5003, 0.8335, 0.5445], ["Si", 0.4997, 0.3328, 0.545], ["Si", 0.6666, 0.6672, 0.5451], ["Si", 0.8332, 0.0002, 0.5447], ["Si", 0.6668, 0.167, 0.5447], ["Si", 0.834, 0.4999, 0.5449], ["Si", 0.0004, 0.8335, 0.5446], ["Si", 0.9994, 0.3332, 0.5453], ["C", 0.1667, 0.5, 0.531], ["C", 0.3333, 0.8333, 0.531], ["C", 0.1667, 1.0, 0.531], ["C", 0.3333, 0.3333, 0.531], ["C", 0.5, 0.6667, 0.531], ["C", 0.5, 0.1667, 0.531], ["C", 0.6667, 0.5, 0.531], ["C", 0.8333, 0.8333, 0.531], ["C", 0.6667, 1.0, 0.531], ["C", 0.8333, 0.3333, 0.531], ["C", 0.0, 0.6667, 0.531], ["C", 0.0, 0.1667, 0.531], ["Si", 0.1667, 0.5, 0.4896], ["Si", 0.3333, 0.8333, 0.4896], ["Si", 0.1667, 1.0, 0.4896], ["Si", 0.3333, 0.3333, 0.4896], ["Si", 0.5, 0.6667, 0.4896], ["Si", 0.5, 0.1667, 0.4896], ["Si", 0.6667, 0.5, 0.4896], ["Si", 0.8333, 0.8333, 0.4896], ["Si", 0.6667, 1.0, 0.4896], ["Si", 0.8333, 0.3333, 0.4896], ["Si", 0.0, 0.6667, 0.4896], ["Si", 0.0, 0.1667, 0.4896], ["C", 0.1667, 0.6667, 0.4758], ["C", 0.3333, 0.0, 0.4758], ["C", 0.1667, 0.1667, 0.4758], ["C", 0.3333, 0.5, 0.4758], ["C", 0.5, 0.8333, 0.4758], ["C", 0.5, 0.3333, 0.4758], ["C", 0.6667, 0.6667, 0.4758], ["C", 0.8333, 0.0, 0.4758], ["C", 0.6667, 0.1667, 0.4758], ["C", 0.8333, 0.5, 0.4758], ["C", 0.0, 0.8333, 0.4758], ["C", 0.0, 0.3333, 0.4758], ["Si", 0.1667, 0.6667, 0.4345], ["Si", 0.3333, 0.0, 0.4345], ["Si", 0.1667, 0.1667, 0.4345], ["Si", 0.3333, 0.5, 0.4345], ["Si", 0.5, 0.8333, 0.4345], ["Si", 0.5, 0.3333, 0.4345], ["Si", 0.6667, 0.6667, 0.4345], ["Si", 0.8333, 0.0, 0.4345], ["Si", 0.6667, 0.1667, 0.4345], ["Si", 0.8333, 0.5, 0.4345], ["Si", 0.0, 0.8333, 0.4345], ["Si", 0.0, 0.3333, 0.4345], ["C", 1.0, 0.5, 0.4208], ["C", 0.1667, 0.8333, 0.4208], ["C", 0.0, 0.0, 0.4208], ["C", 0.1667, 0.3333, 0.4208], ["C", 0.3333, 0.6667, 0.4208], ["C", 0.3333, 0.1667, 0.4208], ["C", 0.5, 0.5, 0.4208], ["C", 0.6667, 0.8333, 0.4208], ["C", 0.5, 1.0, 0.4208], ["C", 0.6667, 0.3333, 0.4208], ["C", 0.8333, 0.6667, 0.4208], ["C", 0.8333, 0.1667, 0.4208], ["Si", 1.0, 0.5, 0.3794], ["Si", 0.1667, 0.8333, 0.3794], ["Si", 0.0, 0.0, 0.3794], ["Si", 0.1667, 0.3333, 0.3794], ["Si", 0.3333, 0.6667, 0.3794], ["Si", 0.3333, 0.1667, 0.3794], ["Si", 0.5, 0.5, 0.3794], ["Si", 0.6667, 0.8333, 0.3794], ["Si", 0.5, 1.0, 0.3794], ["Si", 0.6667, 0.3333, 0.3794], ["Si", 0.8333, 0.6667, 0.3794], ["Si", 0.8333, 0.1667, 0.3794], ["C", 0.1667, 0.6667, 0.3656], ["C", 0.3333, 0.0, 0.3656], ["C", 0.1667, 0.1667, 0.3656], ["C", 0.3333, 0.5, 0.3656], ["C", 0.5, 0.8333, 0.3656], ["C", 0.5, 0.3333, 0.3656], ["C", 0.6667, 0.6667, 0.3656], ["C", 0.8333, 0.0, 0.3656], ["C", 0.6667, 0.1667, 0.3656], ["C", 0.8333, 0.5, 0.3656], ["C", 0.0, 0.8333, 0.3656], ["C", 0.0, 0.3333, 0.3656], ["H", 0.1667, 0.6667, 0.3421], ["H", 0.3333, 0.0, 0.3421], ["H", 0.1667, 0.1667, 0.3421], ["H", 0.3333, 0.5, 0.3421], ["H", 0.5, 0.8333, 0.3421], ["H", 0.5, 0.3333, 0.3421], ["H", 0.6667, 0.6667, 0.3421], ["H", 0.8333, 0.0, 0.3421], ["H", 0.6667, 0.1667, 0.3421], ["H", 0.8333, 0.5, 0.3421], ["H", 0.0, 0.8333, 0.3421], ["H", 0.0, 0.3333, 0.3421], ["Si", 0.9965, 0.5014, 0.9997], ["Si", 0.1674, 0.8384, 0.9999], ["Si", 0.9958, 0.003, 0.9984], ["Si", 0.1666, 0.3342, 0.9996], ["Si", 0.3364, 0.6721, 0.9975], ["Si", 0.3315, 0.1682, 0.0009], ["Si", 0.5079, 0.4956, 0.9979], ["Si", 0.6619, 0.8281, 0.9989], ["Si", 0.4928, 0.9995, 0.0034], ["Si", 0.6621, 0.3287, 0.0018], ["Si", 0.8382, 0.6701, 0.0012], ["Si", 0.8287, 0.164, 0.0022], ["C", 0.1671, 0.6679, 0.0122], ["C", 0.3287, 0.0013, 0.0157], ["C", 0.1628, 0.1669, 0.0134], ["C", 0.3386, 0.5024, 0.0106], ["C", 0.4988, 0.8331, 0.014], ["C", 0.4988, 0.3324, 0.0148], ["C", 0.6682, 0.6649, 0.0131], ["C", 0.8291, 0.9968, 0.0135], ["C", 0.6645, 0.1653, 0.0154], ["C", 0.831, 0.4998, 0.014], ["C", 0.0005, 0.838, 0.0135], ["C", 0.9988, 0.3345, 0.0136], ["Si", 0.1673, 0.667, 0.0544], ["Si", 0.332, 0.0, 0.0559], ["Si", 0.1655, 0.1663, 0.0548], ["Si", 0.3349, 0.5008, 0.0539], ["Si", 0.4996, 0.8326, 0.0551], ["Si", 0.4997, 0.3337, 0.0555], ["Si", 0.6666, 0.666, 0.0548], ["Si", 0.8326, 0.9989, 0.055], ["Si", 0.6664, 0.1665, 0.0561], ["Si", 0.833, 0.5001, 0.0553], ["Si", 0.0003, 0.8349, 0.055], ["Si", 0.0001, 0.3339, 0.0551], ["C", 0.1667, 0.5, 0.0688], ["C", 0.3333, 0.8333, 0.0688], ["C", 0.1667, 1.0, 0.0688], ["C", 0.3333, 0.3333, 0.0688], ["C", 0.5, 0.6667, 0.0688], ["C", 0.5, 0.1667, 0.0688], ["C", 0.6667, 0.5, 0.0688], ["C", 0.8333, 0.8333, 0.0688], ["C", 0.6667, 1.0, 0.0688], ["C", 0.8333, 0.3333, 0.0688], ["C", 0.0, 0.6667, 0.0688], ["C", 0.0, 0.1667, 0.0688], ["Si", 0.1667, 0.5, 0.1102], ["Si", 0.3333, 0.8333, 0.1102], ["Si", 0.1667, 1.0, 0.1102], ["Si", 0.3333, 0.3333, 0.1102], ["Si", 0.5, 0.6667, 0.1102], ["Si", 0.5, 0.1667, 0.1102], ["Si", 0.6667, 0.5, 0.1102], ["Si", 0.8333, 0.8333, 0.1102], ["Si", 0.6667, 1.0, 0.1102], ["Si", 0.8333, 0.3333, 0.1102], ["Si", 0.0, 0.6667, 0.1102], ["Si", 0.0, 0.1667, 0.1102], ["C", 0.1667, 0.6667, 0.124], ["C", 0.3333, 0.0, 0.124], ["C", 0.1667, 0.1667, 0.124], ["C", 0.3333, 0.5, 0.124], ["C", 0.5, 0.8333, 0.124], ["C", 0.5, 0.3333, 0.124], ["C", 0.6667, 0.6667, 0.124], ["C", 0.8333, 0.0, 0.124], ["C", 0.6667, 0.1667, 0.124], ["C", 0.8333, 0.5, 0.124], ["C", 0.0, 0.8333, 0.124], ["C", 0.0, 0.3333, 0.124], ["Si", 0.1667, 0.6667, 0.1653], ["Si", 0.3333, 0.0, 0.1653], ["Si", 0.1667, 0.1667, 0.1653], ["Si", 0.3333, 0.5, 0.1653], ["Si", 0.5, 0.8333, 0.1653], ["Si", 0.5, 0.3333, 0.1653], ["Si", 0.6667, 0.6667, 0.1653], ["Si", 0.8333, 0.0, 0.1653], ["Si", 0.6667, 0.1667, 0.1653], ["Si", 0.8333, 0.5, 0.1653], ["Si", 0.0, 0.8333, 0.1653], ["Si", 0.0, 0.3333, 0.1653], ["C", 1.0, 0.5, 0.179], ["C", 0.1667, 0.8333, 0.179], ["C", 0.0, 0.0, 0.179], ["C", 0.1667, 0.3333, 0.179], ["C", 0.3333, 0.6667, 0.179], ["C", 0.3333, 0.1667, 0.179], ["C", 0.5, 0.5, 0.179], ["C", 0.6667, 0.8333, 0.179], ["C", 0.5, 1.0, 0.179], ["C", 0.6667, 0.3333, 0.179], ["C", 0.8333, 0.6667, 0.179], ["C", 0.8333, 0.1667, 0.179], ["Si", 1.0, 0.5, 0.2204], ["Si", 0.1667, 0.8333, 0.2204], ["Si", 0.0, 0.0, 0.2204], ["Si", 0.1667, 0.3333, 0.2204], ["Si", 0.3333, 0.6667, 0.2204], ["Si", 0.3333, 0.1667, 0.2204], ["Si", 0.5, 0.5, 0.2204], ["Si", 0.6667, 0.8333, 0.2204], ["Si", 0.5, 1.0, 0.2204], ["Si", 0.6667, 0.3333, 0.2204], ["Si", 0.8333, 0.6667, 0.2204], ["Si", 0.8333, 0.1667, 0.2204], ["C", 0.1667, 0.6667, 0.2342], ["C", 0.3333, 0.0, 0.2342], ["C", 0.1667, 0.1667, 0.2342], ["C", 0.3333, 0.5, 0.2342], ["C", 0.5, 0.8333, 0.2342], ["C", 0.5, 0.3333, 0.2342], ["C", 0.6667, 0.6667, 0.2342], ["C", 0.8333, 0.0, 0.2342], ["C", 0.6667, 0.1667, 0.2342], ["C", 0.8333, 0.5, 0.2342], ["C", 0.0, 0.8333, 0.2342], ["C", 0.0, 0.3333, 0.2342], ["H", 0.1667, 0.6667, 0.2577], ["H", 0.3333, 0.0, 0.2577], ["H", 0.1667, 0.1667, 0.2577], ["H", 0.3333, 0.5, 0.2577], ["H", 0.5, 0.8333, 0.2577], ["H", 0.5, 0.3333, 0.2577], ["H", 0.6667, 0.6667, 0.2577], ["H", 0.8333, 0.0, 0.2577], ["H", 0.6667, 0.1667, 0.2577], ["H", 0.8333, 0.5, 0.2577], ["H", 0.0, 0.8333, 0.2577], ["H", 0.0, 0.3333, 0.2577], ["O", 0.3736, 0.4972, 0.6823], ["Si", 0.9784, 0.0063, 0.9264], ["O", 0.5178, 0.999, 0.6352], ["Si", 0.7463, 0.7124, 0.7754], ["O", 0.4163, 0.421, 0.7912], ["Hf", 0.2049, 0.5161, 0.6612], ["O", 0.7495, 0.3953, 0.8139], ["O", 0.1286, 0.6269, 0.734], ["O", 0.6463, 0.3067, 0.9662], ["O", 0.1259, 0.2366, 0.8663], ["O", 0.421, 0.2957, 0.6824], ["O", 0.6642, 0.8574, 0.6361], ["Si", 0.0057, 0.2597, 0.8818], ["O", 0.237, 0.7501, 0.8488], ["O", 0.3018, 0.1479, 0.6351], ["O", 0.5017, 0.0702, 0.8086], ["Si", 0.9051, 0.5821, 0.9422], ["Si", 0.1556, 0.0131, 0.6494], ["O", 0.7983, 0.2712, 0.917], ["O", 0.6384, 0.5704, 0.7551], ["O", 0.3524, 0.695, 0.9613], ["O", 0.9845, 0.6608, 0.8074], ["N", 0.6425, 0.7985, 0.9623], ["O", 0.1074, 0.358, 0.699], ["O", 0.3618, 0.3802, 0.7391], ["O", 0.1386, 0.1366, 0.7369], ["O", 0.0757, 0.9207, 0.8545], ["O", 0.1597, 0.5211, 0.8175], ["Hf", 0.8506, 0.4354, 0.8885], ["O", 0.6413, 0.318, 0.8706], ["O", 0.5038, 0.4906, 0.6352], ["N", 0.7817, 0.1705, 0.7988], ["O", 0.8811, 0.5898, 0.8576], ["O", 0.1711, 0.8554, 0.9646], ["O", 0.5045, 0.182, 0.9243], ["Hf", 0.998, 0.3162, 0.8115], ["O", 0.9552, 0.1416, 0.9119], ["O", 0.5434, 0.4799, 0.9619], ["O", 0.2131, 0.69, 0.681], ["Si", 0.5003, 0.4095, 0.7593], ["O", 0.9395, 0.4968, 0.6949], ["Hf", 0.6819, 0.672, 0.9316], ["Si", 0.0821, 0.6594, 0.7012], ["O", 0.2556, 0.1089, 0.7978], ["O", 0.1815, 0.9128, 0.7498], ["O", 0.0064, 0.5017, 0.6376], ["O", 0.272, 0.8932, 0.9018], ["Si", 0.6585, 0.9981, 0.6491], ["O", 0.26, 0.7893, 0.7904], ["Hf", 0.0615, 0.7078, 0.7678], ["Si", 0.8303, 0.57, 0.8231], ["Hf", 0.3701, 0.0414, 0.7749], ["O", 0.1421, 0.0499, 0.6844], ["O", 0.7949, 0.2208, 0.7341], ["Si", 0.5, 0.4611, 0.6699], ["O", 0.3698, 0.1935, 0.862], ["O", 0.542, 0.917, 0.9212], ["O", 0.8524, 0.6681, 0.6349], ["Hf", 0.5154, 0.577, 0.8213], ["O", 0.8191, 0.164, 0.9659], ["N", 0.9785, 0.4989, 0.962], ["N", 0.8908, 0.2797, 0.8578], ["O", 0.8578, 0.6778, 0.9643], ["Hf", 0.2002, 0.2563, 0.7731], ["N", 0.5175, 0.2608, 0.7611], ["O", 0.4377, 0.7201, 0.8169], ["N", 0.7408, 0.4927, 0.9235], ["O", 0.8429, 0.9495, 0.7236], ["O", 0.9079, 0.7806, 0.7609], ["Hf", 0.2877, 0.0133, 0.9359], ["O", 0.6468, 0.9976, 0.6844], ["Hf", 0.7203, 0.2895, 0.7716], ["O", 0.6829, 0.3439, 0.6359], ["O", 0.5059, 0.6617, 0.9162], ["Hf", 0.1158, 0.7844, 0.8758], ["Hf", 0.6984, 0.0106, 0.7253], ["O", 0.3356, 0.1777, 0.9658], ["Si", 0.267, 0.6939, 0.8186], ["N", 0.0789, 0.3484, 0.7679], ["Hf", 0.002, 0.3957, 0.7321], ["Hf", 0.6822, 0.1853, 0.8398], ["Si", 0.4977, 0.7711, 0.94], ["Hf", 0.0191, 0.9286, 0.7232], ["O", 0.9808, 0.0114, 0.9626], ["O", 0.4766, 0.0033, 0.9683], ["O", 0.6642, 0.5332, 0.6819], ["Si", 0.5695, 0.3577, 0.938], ["O", 0.1507, 0.3326, 0.964], ["O", 0.0819, 0.1892, 0.8118], ["O", 0.1673, 0.3433, 0.6358], ["O", 0.0115, 0.0038, 0.6346], ["O", 0.5477, 0.9855, 0.757], ["O", 0.1611, 0.8691, 0.6375], ["Hf", 0.9927, 0.332, 0.9419], ["Hf", 0.1843, 0.1171, 0.8415], ["O", 0.6838, 0.8235, 0.7789], ["O", 0.8519, 0.8498, 0.9153], ["Hf", 0.2481, 0.2769, 0.701], ["O", 0.1355, 0.0385, 0.9167], ["N", 0.7246, 0.6418, 0.8109], ["Si", 0.4968, 0.3405, 0.876], ["O", 0.5069, 0.4748, 0.8562], ["O", 0.0118, 0.7618, 0.7017], ["O", 0.8897, 0.4774, 0.7601], ["O", 0.8046, 0.1414, 0.6363], ["O", 0.0605, 0.4114, 0.9008], ["Hf", 0.6349, 0.1085, 0.9387], ["O", 0.6395, 0.9855, 0.8421], ["Hf", 0.6088, 0.9464, 0.7995], ["O", 0.4817, 0.3848, 0.9093], ["O", 0.0004, 0.6374, 0.9111], ["O", 0.3418, 0.6593, 0.6339], ["Hf", 0.8134, 0.5075, 0.6606]]}, "structure_after_r2scan": {"lattice_angstrom": [[9.228, 5.328, 0.0], [-9.228, 5.328, 0.0], [0.0, 0.0, 45.689]], "sites_fractional": [["Si", 0.0013, 0.4994, 0.6009], ["Si", 0.1656, 0.8365, 0.6011], ["Si", 0.9988, 0.9997, 0.5986], ["Si", 0.1662, 0.332, 0.6], ["Si", 0.3359, 0.6654, 0.5989], ["Si", 0.3295, 0.1643, 0.5994], ["Si", 0.4997, 0.4971, 0.5998], ["Si", 0.6657, 0.8338, 0.6001], ["Si", 0.5004, 0.9989, 0.5994], ["Si", 0.6685, 0.3327, 0.5998], ["Si", 0.8369, 0.6671, 0.5995], ["Si", 0.8306, 0.164, 0.6003], ["C", 0.1671, 0.6686, 0.5875], ["C", 0.3339, 0.9992, 0.5866], ["C", 0.1656, 0.1668, 0.5854], ["C", 0.334, 0.4977, 0.5856], ["C", 0.5002, 0.8327, 0.5855], ["C", 0.4994, 0.3303, 0.5868], ["C", 0.6673, 0.6668, 0.5873], ["C", 0.8327, 0.9993, 0.5861], ["C", 0.6664, 0.1663, 0.5859], ["C", 0.8349, 0.4994, 0.586], ["C", 0.0004, 0.8337, 0.5855], ["C", 0.9982, 0.3314, 0.587], ["Si", 0.1663, 0.6674, 0.5453], ["Si", 0.3334, 0.9995, 0.545], ["Si", 0.1665, 0.1671, 0.5445], ["Si", 0.3334, 0.4992, 0.5447], ["Si", 0.5, 0.8331, 0.5446], ["Si", 0.4995, 0.3323, 0.545], ["Si", 0.6667, 0.667, 0.5452], ["Si", 0.8333, 0.9999, 0.5448], ["Si", 0.6668, 0.1669, 0.5448], ["Si", 0.8339, 0.4997, 0.5448], ["Si", 0.0002, 0.8331, 0.5446], ["Si", 0.9991, 0.3327, 0.5452], ["C", 0.1667, 0.5, 0.531], ["C", 0.3333, 0.8333, 0.531], ["C", 0.1667, 1.0, 0.531], ["C", 0.3333, 0.3333, 0.531], ["C", 0.5, 0.6667, 0.531], ["C", 0.5, 0.1667, 0.531], ["C", 0.6667, 0.5, 0.531], ["C", 0.8333, 0.8333, 0.531], ["C", 0.6667, 1.0, 0.531], ["C", 0.8333, 0.3333, 0.531], ["C", 0.0, 0.6667, 0.531], ["C", 0.0, 0.1667, 0.531], ["Si", 0.1667, 0.5, 0.4896], ["Si", 0.3333, 0.8333, 0.4896], ["Si", 0.1667, 1.0, 0.4896], ["Si", 0.3333, 0.3333, 0.4896], ["Si", 0.5, 0.6667, 0.4896], ["Si", 0.5, 0.1667, 0.4896], ["Si", 0.6667, 0.5, 0.4896], ["Si", 0.8333, 0.8333, 0.4896], ["Si", 0.6667, 1.0, 0.4896], ["Si", 0.8333, 0.3333, 0.4896], ["Si", 0.0, 0.6667, 0.4896], ["Si", 0.0, 0.1667, 0.4896], ["C", 0.1667, 0.6667, 0.4758], ["C", 0.3333, 0.0, 0.4758], ["C", 0.1667, 0.1667, 0.4758], ["C", 0.3333, 0.5, 0.4758], ["C", 0.5, 0.8333, 0.4758], ["C", 0.5, 0.3333, 0.4758], ["C", 0.6667, 0.6667, 0.4758], ["C", 0.8333, 0.0, 0.4758], ["C", 0.6667, 0.1667, 0.4758], ["C", 0.8333, 0.5, 0.4758], ["C", 0.0, 0.8333, 0.4758], ["C", 0.0, 0.3333, 0.4758], ["Si", 0.1667, 0.6667, 0.4345], ["Si", 0.3333, 0.0, 0.4345], ["Si", 0.1667, 0.1667, 0.4345], ["Si", 0.3333, 0.5, 0.4345], ["Si", 0.5, 0.8333, 0.4345], ["Si", 0.5, 0.3333, 0.4345], ["Si", 0.6667, 0.6667, 0.4345], ["Si", 0.8333, 0.0, 0.4345], ["Si", 0.6667, 0.1667, 0.4345], ["Si", 0.8333, 0.5, 0.4345], ["Si", 0.0, 0.8333, 0.4345], ["Si", 0.0, 0.3333, 0.4345], ["C", 1.0, 0.5, 0.4208], ["C", 0.1667, 0.8333, 0.4208], ["C", 0.0, 0.0, 0.4208], ["C", 0.1667, 0.3333, 0.4208], ["C", 0.3333, 0.6667, 0.4208], ["C", 0.3333, 0.1667, 0.4208], ["C", 0.5, 0.5, 0.4208], ["C", 0.6667, 0.8333, 0.4208], ["C", 0.5, 1.0, 0.4208], ["C", 0.6667, 0.3333, 0.4208], ["C", 0.8333, 0.6667, 0.4208], ["C", 0.8333, 0.1667, 0.4208], ["Si", 1.0, 0.5, 0.3794], ["Si", 0.1667, 0.8333, 0.3794], ["Si", 0.0, 0.0, 0.3794], ["Si", 0.1667, 0.3333, 0.3794], ["Si", 0.3333, 0.6667, 0.3794], ["Si", 0.3333, 0.1667, 0.3794], ["Si", 0.5, 0.5, 0.3794], ["Si", 0.6667, 0.8333, 0.3794], ["Si", 0.5, 1.0, 0.3794], ["Si", 0.6667, 0.3333, 0.3794], ["Si", 0.8333, 0.6667, 0.3794], ["Si", 0.8333, 0.1667, 0.3794], ["C", 0.1667, 0.6667, 0.3656], ["C", 0.3333, 0.0, 0.3656], ["C", 0.1667, 0.1667, 0.3656], ["C", 0.3333, 0.5, 0.3656], ["C", 0.5, 0.8333, 0.3656], ["C", 0.5, 0.3333, 0.3656], ["C", 0.6667, 0.6667, 0.3656], ["C", 0.8333, 0.0, 0.3656], ["C", 0.6667, 0.1667, 0.3656], ["C", 0.8333, 0.5, 0.3656], ["C", 0.0, 0.8333, 0.3656], ["C", 0.0, 0.3333, 0.3656], ["H", 0.1667, 0.6667, 0.3421], ["H", 0.3333, 0.0, 0.3421], ["H", 0.1667, 0.1667, 0.3421], ["H", 0.3333, 0.5, 0.3421], ["H", 0.5, 0.8333, 0.3421], ["H", 0.5, 0.3333, 0.3421], ["H", 0.6667, 0.6667, 0.3421], ["H", 0.8333, 0.0, 0.3421], ["H", 0.6667, 0.1667, 0.3421], ["H", 0.8333, 0.5, 0.3421], ["H", 0.0, 0.8333, 0.3421], ["H", 0.0, 0.3333, 0.3421], ["Si", 0.9962, 0.5006, 0.9993], ["Si", 0.1682, 0.8393, 0.9996], ["Si", 0.9957, 0.0014, 0.9981], ["Si", 0.1674, 0.3347, 0.9994], ["Si", 0.3367, 0.6723, 0.9977], ["Si", 0.3374, 0.1722, 0.9996], ["Si", 0.5063, 0.4967, 0.999], ["Si", 0.6623, 0.8283, 0.9991], ["Si", 0.495, 0.9992, 0.003], ["Si", 0.6626, 0.3278, 0.0021], ["Si", 0.8369, 0.668, 0.0012], ["Si", 0.831, 0.1646, 0.0018], ["C", 0.167, 0.6682, 0.0118], ["C", 0.3309, 0.0034, 0.0148], ["C", 0.166, 0.1665, 0.0122], ["C", 0.3378, 0.5028, 0.0112], ["C", 0.4992, 0.8329, 0.0142], ["C", 0.4999, 0.3332, 0.0151], ["C", 0.6687, 0.6653, 0.0134], ["C", 0.8305, 0.9973, 0.0134], ["C", 0.6662, 0.1649, 0.0153], ["C", 0.831, 0.4989, 0.014], ["C", 0.0002, 0.8367, 0.0131], ["C", 0.9999, 0.3347, 0.0135], ["Si", 0.1671, 0.667, 0.0542], ["Si", 0.3323, 0.0007, 0.0555], ["Si", 0.1663, 0.166, 0.0544], ["Si", 0.3346, 0.5009, 0.0541], ["Si", 0.4998, 0.8327, 0.0551], ["Si", 0.4996, 0.3333, 0.0556], ["Si", 0.6669, 0.6661, 0.0549], ["Si", 0.8326, 0.9989, 0.0548], ["Si", 0.6667, 0.1662, 0.056], ["Si", 0.8328, 0.4997, 0.0553], ["Si", 0.0001, 0.8346, 0.0548], ["Si", 0.0001, 0.3338, 0.055], ["C", 0.1667, 0.5, 0.0688], ["C", 0.3333, 0.8333, 0.0688], ["C", 0.1667, 1.0, 0.0688], ["C", 0.3333, 0.3333, 0.0688], ["C", 0.5, 0.6667, 0.0688], ["C", 0.5, 0.1667, 0.0688], ["C", 0.6667, 0.5, 0.0688], ["C", 0.8333, 0.8333, 0.0688], ["C", 0.6667, 1.0, 0.0688], ["C", 0.8333, 0.3333, 0.0688], ["C", 0.0, 0.6667, 0.0688], ["C", 0.0, 0.1667, 0.0688], ["Si", 0.1667, 0.5, 0.1102], ["Si", 0.3333, 0.8333, 0.1102], ["Si", 0.1667, 1.0, 0.1102], ["Si", 0.3333, 0.3333, 0.1102], ["Si", 0.5, 0.6667, 0.1102], ["Si", 0.5, 0.1667, 0.1102], ["Si", 0.6667, 0.5, 0.1102], ["Si", 0.8333, 0.8333, 0.1102], ["Si", 0.6667, 1.0, 0.1102], ["Si", 0.8333, 0.3333, 0.1102], ["Si", 0.0, 0.6667, 0.1102], ["Si", 0.0, 0.1667, 0.1102], ["C", 0.1667, 0.6667, 0.124], ["C", 0.3333, 0.0, 0.124], ["C", 0.1667, 0.1667, 0.124], ["C", 0.3333, 0.5, 0.124], ["C", 0.5, 0.8333, 0.124], ["C", 0.5, 0.3333, 0.124], ["C", 0.6667, 0.6667, 0.124], ["C", 0.8333, 0.0, 0.124], ["C", 0.6667, 0.1667, 0.124], ["C", 0.8333, 0.5, 0.124], ["C", 0.0, 0.8333, 0.124], ["C", 0.0, 0.3333, 0.124], ["Si", 0.1667, 0.6667, 0.1653], ["Si", 0.3333, 0.0, 0.1653], ["Si", 0.1667, 0.1667, 0.1653], ["Si", 0.3333, 0.5, 0.1653], ["Si", 0.5, 0.8333, 0.1653], ["Si", 0.5, 0.3333, 0.1653], ["Si", 0.6667, 0.6667, 0.1653], ["Si", 0.8333, 0.0, 0.1653], ["Si", 0.6667, 0.1667, 0.1653], ["Si", 0.8333, 0.5, 0.1653], ["Si", 0.0, 0.8333, 0.1653], ["Si", 0.0, 0.3333, 0.1653], ["C", 1.0, 0.5, 0.179], ["C", 0.1667, 0.8333, 0.179], ["C", 0.0, 0.0, 0.179], ["C", 0.1667, 0.3333, 0.179], ["C", 0.3333, 0.6667, 0.179], ["C", 0.3333, 0.1667, 0.179], ["C", 0.5, 0.5, 0.179], ["C", 0.6667, 0.8333, 0.179], ["C", 0.5, 1.0, 0.179], ["C", 0.6667, 0.3333, 0.179], ["C", 0.8333, 0.6667, 0.179], ["C", 0.8333, 0.1667, 0.179], ["Si", 1.0, 0.5, 0.2204], ["Si", 0.1667, 0.8333, 0.2204], ["Si", 0.0, 0.0, 0.2204], ["Si", 0.1667, 0.3333, 0.2204], ["Si", 0.3333, 0.6667, 0.2204], ["Si", 0.3333, 0.1667, 0.2204], ["Si", 0.5, 0.5, 0.2204], ["Si", 0.6667, 0.8333, 0.2204], ["Si", 0.5, 1.0, 0.2204], ["Si", 0.6667, 0.3333, 0.2204], ["Si", 0.8333, 0.6667, 0.2204], ["Si", 0.8333, 0.1667, 0.2204], ["C", 0.1667, 0.6667, 0.2342], ["C", 0.3333, 0.0, 0.2342], ["C", 0.1667, 0.1667, 0.2342], ["C", 0.3333, 0.5, 0.2342], ["C", 0.5, 0.8333, 0.2342], ["C", 0.5, 0.3333, 0.2342], ["C", 0.6667, 0.6667, 0.2342], ["C", 0.8333, 0.0, 0.2342], ["C", 0.6667, 0.1667, 0.2342], ["C", 0.8333, 0.5, 0.2342], ["C", 0.0, 0.8333, 0.2342], ["C", 0.0, 0.3333, 0.2342], ["H", 0.1667, 0.6667, 0.2577], ["H", 0.3333, 0.0, 0.2577], ["H", 0.1667, 0.1667, 0.2577], ["H", 0.3333, 0.5, 0.2577], ["H", 0.5, 0.8333, 0.2577], ["H", 0.5, 0.3333, 0.2577], ["H", 0.6667, 0.6667, 0.2577], ["H", 0.8333, 0.0, 0.2577], ["H", 0.6667, 0.1667, 0.2577], ["H", 0.8333, 0.5, 0.2577], ["H", 0.0, 0.8333, 0.2577], ["H", 0.0, 0.3333, 0.2577], ["O", 0.373, 0.4897, 0.6821], ["Si", 0.974, 0.9963, 0.9263], ["O", 0.5185, 0.9977, 0.6354], ["Si", 0.7399, 0.7077, 0.7753], ["O", 0.4125, 0.412, 0.7909], ["Hf", 0.2019, 0.5105, 0.661], ["O", 0.7269, 0.3827, 0.8134], ["O", 0.1296, 0.6164, 0.7346], ["O", 0.6417, 0.3008, 0.9665], ["O", 0.0649, 0.2036, 0.8565], ["O", 0.4235, 0.2907, 0.6821], ["O", 0.6636, 0.8555, 0.6361], ["Si", 0.9828, 0.2434, 0.8818], ["O", 0.214, 0.7108, 0.8493], ["O", 0.2997, 0.1442, 0.635], ["O", 0.4812, 0.0421, 0.8097], ["Si", 0.8851, 0.5616, 0.9423], ["Si", 0.1546, 0.0078, 0.6492], ["O", 0.8072, 0.2761, 0.9169], ["O", 0.635, 0.5643, 0.7549], ["O", 0.3511, 0.6945, 0.9614], ["O", 0.9687, 0.6394, 0.8073], ["N", 0.6411, 0.7977, 0.9624], ["O", 0.1101, 0.3515, 0.7001], ["O", 0.3611, 0.3699, 0.7386], ["O", 0.1383, 0.1291, 0.7367], ["O", 0.0667, 0.8951, 0.8525], ["O", 0.1762, 0.4807, 0.822], ["Hf", 0.8074, 0.4206, 0.8883], ["O", 0.606, 0.3011, 0.8704], ["O", 0.5043, 0.4875, 0.6351], ["N", 0.774, 0.164, 0.8001], ["O", 0.8593, 0.5778, 0.8573], ["O", 0.1728, 0.8613, 0.9643], ["O", 0.5026, 0.1702, 0.9233], ["Hf", 0.992, 0.2798, 0.8158], ["O", 0.9416, 0.1224, 0.9107], ["O", 0.5352, 0.4791, 0.9632], ["O", 0.2131, 0.6846, 0.6817], ["Si", 0.4983, 0.4031, 0.7594], ["O", 0.9403, 0.4877, 0.695], ["Hf", 0.675, 0.6636, 0.9326], ["Si", 0.0816, 0.6493, 0.7021], ["O", 0.2642, 0.1093, 0.7986], ["O", 0.1821, 0.9041, 0.7524], ["O", 0.006, 0.4992, 0.6373], ["O", 0.2544, 0.8744, 0.9008], ["Si", 0.6592, 0.9964, 0.6493], ["O", 0.2392, 0.7354, 0.7911], ["Hf", 0.0574, 0.6935, 0.7685], ["Si", 0.8134, 0.5575, 0.8225], ["Hf", 0.3755, 0.0419, 0.7738], ["O", 0.1422, 0.0409, 0.6844], ["O", 0.7989, 0.2096, 0.7346], ["Si", 0.5016, 0.4571, 0.6697], ["O", 0.3298, 0.1872, 0.8633], ["O", 0.5407, 0.9165, 0.9212], ["O", 0.8524, 0.6633, 0.6349], ["Hf", 0.5018, 0.5606, 0.8226], ["O", 0.8245, 0.1656, 0.9654], ["N", 0.974, 0.4932, 0.9615], ["N", 0.8677, 0.2769, 0.86], ["O", 0.8509, 0.668, 0.9641], ["Hf", 0.196, 0.2467, 0.7728], ["N", 0.5199, 0.2559, 0.7609], ["O", 0.4361, 0.7094, 0.8183], ["N", 0.7144, 0.4757, 0.9246], ["O", 0.8437, 0.9439, 0.7231], ["O", 0.9036, 0.7746, 0.7618], ["Hf", 0.2871, 0.0036, 0.9337], ["O", 0.6503, 0.9948, 0.6849], ["Hf", 0.7238, 0.2848, 0.7713], ["O", 0.684, 0.343, 0.6358], ["O", 0.5039, 0.6597, 0.9167], ["Hf", 0.0982, 0.7566, 0.8751], ["Hf", 0.6961, 0.9997, 0.7258], ["O", 0.3622, 0.1955, 0.9634], ["Si", 0.2566, 0.6561, 0.8202], ["N", 0.0729, 0.338, 0.7706], ["Hf", 0.0064, 0.3862, 0.7333], ["Hf", 0.6664, 0.1733, 0.8394], ["Si", 0.4972, 0.771, 0.9403], ["Hf", 0.0174, 0.9203, 0.7244], ["O", 0.978, 0.0061, 0.9623], ["O", 0.4814, 0.0016, 0.9679], ["O", 0.6656, 0.5294, 0.6818], ["Si", 0.5335, 0.3332, 0.9416], ["O", 0.156, 0.3352, 0.964], ["O", 0.0483, 0.1332, 0.8054], ["O", 0.1652, 0.34, 0.6357], ["O", 0.0115, 0.0008, 0.6345], ["O", 0.5441, 0.984, 0.7578], ["O", 0.1609, 0.8653, 0.6372], ["Hf", 0.0021, 0.3348, 0.9408], ["Hf", 0.1593, 0.0888, 0.8383], ["O", 0.6798, 0.8222, 0.7764], ["O", 0.8512, 0.8366, 0.9156], ["Hf", 0.2494, 0.2689, 0.7004], ["O", 0.1354, 0.0374, 0.917], ["N", 0.7121, 0.6354, 0.8108], ["Si", 0.4646, 0.3254, 0.878], ["O", 0.493, 0.4677, 0.8587], ["O", 0.013, 0.7531, 0.7041], ["O", 0.8882, 0.47, 0.7594], ["O", 0.8047, 0.1395, 0.6364], ["O", 0.0814, 0.3906, 0.9005], ["Hf", 0.6408, 0.1096, 0.9388], ["O", 0.6373, 0.9781, 0.8424], ["Hf", 0.5984, 0.9329, 0.8003], ["O", 0.447, 0.3575, 0.9119], ["O", 0.975, 0.6135, 0.9102], ["O", 0.3379, 0.6533, 0.6341], ["Hf", 0.816, 0.5036, 0.6604]]}, "definitions": "The barrier for holes is the channel's valence edge less the insulator's, and that for electrons is the insulator's conduction edge less the channel's. By our own rule, the glass's valence edge passes over one filled level for every 20 anions, which in oxides usually puts it 0.2 to 0.7 eV under the highest, and with nitrogen can put it further. Its conduction edge passes over up to as many empty levels that are spread over fewer than ten atoms.", "run_times": ["r²SCAN and HSE06 on the channel's crystal (8 atoms): 8 s on 16 vCPUs (Intel Xeon).", "melt, quench and vibrations of the glass with PET-MAD, 6 runs (102 atoms): 2,027 to 3,447 s each on 4 vCPUs (AMD EPYC).", "r²SCAN relaxation of the glass in the DFT code, 6 runs (102 atoms): 190 to 937 s each on 16 vCPUs (AMD EPYC, Intel Xeon).", "levels of the glass in the DFT code, once with HSE06 and twice with dielectric-dependent PBE0, 6 runs (102 atoms): 334 to 642 s each on 16 vCPUs (AMD EPYC).", "melt and quench of the insulator on the channel with PET-MAD, 10 runs (281 atoms): 1,062 to 3,410 s each on 16 vCPUs (AMD EPYC, Intel Xeon).", "r²SCAN relaxation of the stack in the DFT code, 10 runs (377 atoms): 217 to 727 s each on 16 vCPUs (AMD EPYC, Intel Xeon)."]}